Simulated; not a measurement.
{"formula": "Zr2Ti4C3As3", "space_group": "C2/c", "property": "Bader charges", "method": {"name": "r²SCAN, with Bader's analysis of the density", "program": "our DFT code", "known_error": "In our tests on over 100 crystals, our DFT code's and VASP's mean charges of an element differed by 0.01 e in the median, and by about 0.3 e at most, in perchlorates, where our DFT code's match a calculation with all the electrons."}, "notes": ["A Bader charge is not an oxidation state: in a salt it's usually smaller, and in an alloy it also counts how the atoms share the space.", "Our own script averages the atoms' charges, and gives any maximum of the density on a bond between two like atoms of a non-metal or metalloid to those atoms.", "Electrons between the atoms, as in an electride, count as an atom's unless the density has a maximum there."], "values": {"mean_charges_e": {"Zr": 1.78, "Ti": 1.59, "C": -2.06, "As": -1.25}, "mean_basin_volumes_Å3": {"Zr": 12.4, "Ti": 9.3, "C": 14.5, "As": 22.2}}, "structure": {"cell": {"a": 9.898, "b": 5.702, "c": 12.637, "beta": 105.09}, "sites": [["Zr", "8f", 0.0486, 0.0829, 0.897], ["Ti", "8f", 0.1146, 0.4172, 0.0929], ["Ti", "8f", 0.2188, 0.417, 0.4071], ["C", "4c", 0.25, 0.25, 0], ["C", "8f", 0.0866, 0.2595, 0.5], ["As", "4e", 0, 0.5597, 0.25], ["As", "8f", 0.1787, 0.0953, 0.2506]], "relaxed_in": "r²SCAN", "starting_structure": "a calculated one from the Open Quantum Materials Database"}, "ground_state": {"method": "r²SCAN", "program": "our DFT code", "energy_above_hull_meV_per_atom": 97, "magnetic_order": "none"}, "run_times": {"this_property": ["Our DFT code, r²SCAN single point with Bader charges (24 atoms, 288 k-points): 64 s on 16 vCPUs (Intel Xeon)."]}}